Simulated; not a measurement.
{"formula": "LiAg5Br2Cl4", "space_group": "Amm2", "property": "relaxed structure and formation energy", "method": {"name": "r²SCAN+rVV10", "program": "dft"}, "notes": ["A learned potential took the relaxation's first steps, and DFT finished it. No distortion of lower symmetry was looked for, except any that an order of spins or orbitals brings, so the crystal may be unstable against one.", "The hull is built from a list of measured and predicted phases of these elements, in the same method. Most of those were relaxed by a learned potential and then loosely by DFT, which in a few left the potential's cell as it was.", "In our tests the cohesive energies of 22 transition metals missed by 0.4 eV per atom on average, and a compound carries its elements' errors in proportion.", "A label such as Ag1 counts that element's sites, in the structure's order.", "The formation energy is relative to bcc Li, fcc Ag, solid Br₂ and Cl₂ molecules.", "Our list of phases has no other structure of this formula, so none was compared.", "r²SCAN+rVV10 puts Cu's and Ag's filled d levels too high, so such a compound's gap is typically 1 to 2 eV too narrow, and can close."], "values": {"formation_energy_eV_per_atom": -0.783, "energy_above_hull_meV_per_atom": 53, "cohesive_energy_eV_per_atom": 2.92, "band_gap_eV": 1.64, "gap_is_direct": true, "least_direct_gap_eV": 1.64, "density_g_per_cm3": 5.03, "volume_Å3_per_atom": 23.33, "magnetic_order": "none", "dimensions_of_bonding": 3, "is_polar": true, "nearest_neighbours_Å": {"Li–Cl": 2.34, "Ag–Cl": 2.53, "Ag–Br": 2.72}, "neighbours": {"Li": "4 Cl at 2.34 Å [LiCl₄ tetrahedron, angles 98 to 113°]", "Ag1": "2 Cl at 2.53 Å and 2 Br at 2.72 Å [AgCl₂Br₂, with angles of 88, 111 and 119°]", "Ag2": "3 Cl (1 at 2.62, 1 at 2.64 and 1 at 2.87 Å), 2 Br at 2.75 and 2.87 Å and 2 Ag at 3.22 Å", "Br": "5 Ag (1 at 2.72, 2 at 2.75 and 2 at 2.87 Å)", "Cl1": "1 Li at 2.34 Å and 3 Ag (1 at 2.53 and 2 at 2.64 Å)", "Cl2": "1 Li at 2.34 Å and 4 Ag (2 at 2.62 and 2 at 2.87 Å)"}, "shortest_distances_of_other_pairs_Å": {"Li–Ag": 3.94}, "lowest_mixture_of_other_formulas": [{"formula": "AgCl", "space_group": "Fm-3m", "share_of_atoms": 0.5, "formation_energy_eV_per_atom": -0.673, "structure_is_from": "the Materials Project"}, {"formula": "AgBr", "space_group": "Fm-3m", "share_of_atoms": 0.333, "formation_energy_eV_per_atom": -0.436, "structure_is_from": "the Materials Project"}, {"formula": "LiCl", "space_group": "Fm-3m", "share_of_atoms": 0.167, "formation_energy_eV_per_atom": -2.126, "structure_is_from": "the Materials Project"}], "energy_above_that_mixture_meV_per_atom": 53}, "structure": {"cell": {"a": 7.89, "b": 11.641, "c": 6.096}, "sites": [["Li", "2a", 0, 0, 0], ["Ag", "2b", 0.5, 0, -0.0394], ["Ag", "8f", 0.2396, 0.2056, 0.5689], ["Br", "4e", 0.5, 0.1628, 0.2815], ["Cl", "4c", 0.224, 0, 0.7492], ["Cl", "4d", 0, 0.1624, 0.2251]], "relaxed_in": "r²SCAN+rVV10", "before_relaxation": {"source": "a calculated one from the Alexandria database", "space_group": "Amm2", "cell": {"a": 7.85, "b": 11.762, "c": 6.539}, "sites": [["Li", "2a", 0, 0, 0], ["Ag", "2b", 0.5, 0, 0.0145], ["Ag", "8f", 0.2368, 0.1952, 0.5676], ["Br", "4e", 0.5, 0.1713, 0.2975], ["Cl", "4c", 0.2357, 0, 0.7721], ["Cl", "4d", 0, 0.1683, 0.2073]]}}, "notes_on_the_results": {"notes": ["Through its 4 Cl, Li shares corners with 14 Ag. Through its 2 Br and 2 Cl, Ag1 shares corners with 2 Li and 12 Ag (Ag–Cl/Br–Ag 93 to 126°). Through its 2 Br and 3 Cl, Ag2 shares edges with 4 Ag, and corners with 3 Li and 8 Ag (Ag–Cl/Br–Ag 93 to 137°).", "No moments survive from a start with parallel spins.", "The band gap is direct, at Γ."], "on_the_method": {"known_error": "On compounds with a large volume per atom in our tests, it missed measured formation enthalpies by 0.06 eV per atom and volumes by 1.7% on average. Its competing phases and elements may have used any of our builds. Put on one zero, their energies agreed within 0.13 meV per atom in nine of ten, but about one magnetic run in fifty ended in another state."}}, "run_times": {"relaxation_and_ground_state": ["The learned potential PET-MAD, first guess at the structure, which DFT may not use (12 atoms): 9 s on 4 vCPUs (AMD EPYC).", "r²SCAN+rVV10 single point, 2 runs (12 atoms): 11 s (144 k-points) and 26 s (36 k-points, spin-polarised) on 4 vCPUs.", "r²SCAN+rVV10 relaxation (12 atoms, 36 k-points, 8 steps): 40 s on 4 vCPUs (Intel Xeon).", "r²SCAN+rVV10 relaxation (12 atoms, 45 k-points, 2 steps): 8 s on 16 vCPUs (Intel Xeon).", "r²SCAN+rVV10 single point with band energies (12 atoms, 45 k-points, bands at 67 k-points): 13 s on 16 vCPUs (Intel Xeon).", "r²SCAN+rVV10 single point with band energies (12 atoms, 45 k-points, bands at 14 k-points): 19 s on 4 vCPUs (Intel Xeon).", "Together these used 13 vCPU-minutes."]}}